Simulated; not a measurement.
{"formula": "La3MgN", "space_group": "Pmmm", "property": "electric field gradients and quadrupole couplings", "method": {"name": "r²SCAN+rVV10", "program": "dft", "known_error": "In our tests on 74 crystals, 83 quadrupole couplings of various elements lay typically 10% from the measured ones, and within 25% four times in five, though small ones can be far off."}, "notes": ["The gradients are for atoms at rest. Vzz is the tensor's principal value of largest size. A coupling is the size of eQVzz/h, for the isotope's tabulated quadrupole moment Q (Stone, IAEA, INDC(NDS)-0833, 2021). A site's number counts its element's sites in the structure's order."], "caution": "Some of these results are doubtful; see the notes after them.", "values": {"sites": {"La1": {"Vzz_1e21_V_per_m2": -32.8, "asymmetry": 0.48, "isotope": "139La", "quadrupole_coupling_size_MHz": 164, "highest_NQR_line_MHz": 34.2}, "La2": {"Vzz_1e21_V_per_m2": 15.6, "asymmetry": 0.58, "isotope": "139La", "quadrupole_coupling_size_MHz": 77.5, "highest_NQR_line_MHz": 16.0}, "Mg": {"Vzz_1e21_V_per_m2": 1.26, "asymmetry": 0.63, "isotope": "25Mg", "quadrupole_coupling_size_MHz": 6.04, "highest_NQR_line_MHz": 1.7}, "N": {"Vzz_1e21_V_per_m2": -1.08, "asymmetry": 0.86, "Vzz_axis": "along b (towards a neighbouring La)", "isotope": "14N", "quadrupole_coupling_size_MHz": 0.535, "highest_NQR_line_MHz": 0.516}}}, "structure": {"cell": {"a": 3.676, "b": 5.158, "c": 7.313}, "sites": [["La", "1a", 0, 0, 0], ["La", "2t", 0.5, 0.5, 0.2411], ["Mg", "1c", 0, 0, 0.5], ["N", "1e", 0, 0.5, 0]], "relaxed_in": "r²SCAN+rVV10", "starting_structure": "a calculated one from the Alexandria database"}, "ground_state": {"method": "r²SCAN+rVV10", "program": "dft", "energy_above_hull_meV_per_atom": 64, "magnetic_order": "none"}, "notes_on_the_results": {"notes": ["By Löwdin's projections, N's p orbital along the axis of Vzz holds 1.39 electrons, and the two across it 1.34 each on average. These counts move charge from anions to cations, so they compare only between sites with like neighbours, and to about 0.03 electron. In our tests an imbalance of under 0.2 electron followed the gradient poorly.", "At La1, La2 and Mg, a coarser mesh of k-points may change the gradient by up to a quarter, or by 0.04 × 10²¹ V/m² where it is small.", "Where the asymmetry is near 1, Vzz's sign and axis say little.", "The remaining notes are on the crystal's structure and ground state.", "The crystal lies 64 meV per atom above another structure of this formula, one from Alexandria in space group Pm-3m."]}, "run_times": {"this_property": ["r²SCAN+rVV10 single point with electric field gradients, 2 runs (5 atoms): 8 s (1,296 k-points) and 19 s (2,816 k-points) on 16 vCPUs (Intel Xeon).", "r²SCAN+rVV10 single point (5 atoms, 630 k-points): 33 s on 4 vCPUs (Intel Xeon).", "Together these used 9.4 vCPU-minutes."]}}